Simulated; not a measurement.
{"formula": "KCu2F8", "space_group": "I422", "property": "plasma frequency and Fermi velocity", "method": {"name": "r²SCAN", "program": "The DFT code and BoltzTraP2 26.3.1", "known_error": "In our tests on 28 metals, its plasma frequencies missed the measured ones by 13% in the median and were mostly too high, most of all in the magnets Fe and FeSn, at 1.7 and 2.6 times the measured."}, "notes": ["BoltzTraP2 interpolated the bands from 278 irreducible k-points. The sums over the Fermi surface are at 300 K, without spin–orbit coupling. The plasma frequency is Drude's, unscreened. All electrons are taken to have one mean free path λ, which isn't calculated. Correlations that make electrons heavier are left out.", "These are the figures of the magnetic order that is given, and can change much with that order.", "The remaining notes are on the crystal's structure and ground state.", "Without a U, r²SCAN can turn an insulating oxide or halide with moments into a metal.", "r²SCAN can give a metal moments that are too large, or that the real one lacks, and can choose the wrong order."], "caution": "Some of these results are doubtful; see the notes after them.", "structure": {"cell": {"a": 5.34, "c": 12.289}, "sites": [["K", "2a", 0, 0, 0], ["Cu", "4d", 0, 0.5, 0.25], ["F", "16k", 0.1659, 0.3366, 0.6514]], "relaxed_in": "r²SCAN", "starting_structure": "a calculated one from the Alexandria database"}, "values": {"plasma_frequency_eV": 0.71, "rms_fermi_velocity_1e5_m_per_s": 0.52, "resistivity_times_mean_free_path_1e-16_ohm_m2": 67.5, "lowest_plasma_frequency_eV": 0.11, "highest_plasma_frequency_eV": 0.86, "resistivity_times_mean_free_path_along_best_axis_1e-16_ohm_m2": 46.6, "resistivity_times_mean_free_path_along_worst_axis_1e-16_ohm_m2": 659, "spin_polarisation_of_current_percent": -100}, "ground_state": {"method": "r²SCAN", "program": "dft", "energy_above_hull_meV_per_atom": 142, "magnetic_order": "ferromagnetic", "kind_of_order_is_decided_in_this_method": false}, "notes_on_the_results": {"notes": ["The plasma frequency is 0.86 eV in the ab plane and 0.11 along c, with a root mean square of 0.71.", "The resistivity times λ is 46.6 × 10⁻¹⁶ Ω m² in the ab plane and 659 along c, with a harmonic mean of 67.5.", "The mean plasma frequency is 0.00 eV for the majority spin and 0.71 eV for the minority spin, which add in squares. In these sums the two spins have 0.00 and 1.13 states per eV and atom. With one relaxation time, the current's spin polarisation is 100%, in favour of the minority spin.", "A plasma frequency under 0.2 eV may be mostly the k-mesh's noise.", "The remaining notes are on the crystal's structure and ground state.", "The magnetic order is undecided, since the lowest states are too close to rank with confidence.", "The ground state's Fermi level lies about 0.2 eV below a gap of about 1.7 eV, with 1 hole between them for every 11 atoms."]}, "run_times": {"this_property": ["r²SCAN single point with band energies, 5 runs (11 atoms, 512 k-points, spin-polarised): from 17 s (bands at 48 k-points) to 62 s (bands at 320 k-points) on 16 vCPUs (Intel Xeon), summing to 3.7 min.", "BoltzTraP2, band interpolation and Boltzmann transport, 3 runs (11 atoms, 14 bands): from 5 s (278 irreducible k-points) to 7 s (114 irreducible k-points) on 4 vCPUs (AMD EPYC), summing to 19 s.", "Together these used 61 vCPU-minutes."]}}